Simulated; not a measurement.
{"formula": "KLi4NbO5", "space_group": "P-1", "property": "point defect", "of": {"defect": "K vacancy"}, "method": {"name": "HSE06 supercell at one k-point, with the atoms held where r²SCAN left them after a search in PBEsol, and corrected for its size", "program": "VASP 6.6.1, with our DFT code for the band gap and the permittivities, and pydefect 0.10.1 for the correction", "known_error": "This sort of defect wasn't checked systematically, but donors' levels deeper than 0.1 eV were 0.3 eV from measured ones on average, and anion vacancies' 0.5 eV; it binds localised holes less deeply than our study in r²SCAN, by up to 2 eV in the widest gaps."}, "notes": ["Charges from +1 to −1 were calculated, in a supercell of 88 atoms whose images lie 10.3 Å apart. There, at one mean-value k-point, away from Γ, VASP relaxed seven defect structures with PBEsol, and then, with r²SCAN, the best at each charge that the defect held. A relaxation stops, often at its first step in the second functional, once it is predicted to gain under 4 meV more in the first or 8 meV in the second, and that gain is counted. One that runs out of steps may have up to 50 meV left. The size correction (after Kumagai and Oba) uses a static permittivity of 9.7 to 13.5 by axis.", "Only the nearest neighbours are listed, so longer bonds may be left out.", "In such a compound of Nb, HSE06's gap may be too wide as well as too narrow, and the levels' depths err with it.", "The remaining notes are on the crystal's structure and ground state.", "In a wide-gap oxide of Ti, V, Nb, Ta, Mo or W, the gap in r²SCAN is typically 0 to 15% below the measured edge of absorption, by our tests."], "values": {"host_band_gap_eV": 5.59, "stable_charges": [0, -1], "further_charges_may_be_stable": true, "transition_levels": [{"charges": "0/-1", "above_valence_band_eV": 0.67, "below_conduction_band_eV": 4.93}]}, "structure": {"cell": {"a": 5.774, "b": 5.886, "c": 8.212, "alpha": 88.22, "beta": 79.08, "gamma": 60.74}, "sites": [["K", "2i", 0.1139, 0.237, 0.0829], ["Li", "2i", 0.0952, 0.6107, 0.4159], ["Li", "2i", 0.1603, -0.0018, 0.3788], ["Li", "2i", 0.3859, 0.6637, 0.1142], ["Li", "2i", 0.4079, 0.3956, 0.602], ["Nb", "2i", 0.3558, 0.9396, 0.6988], ["O", "2i", 0.0221, 0.8158, 0.2257], ["O", "2i", 0.2408, 0.7562, 0.553], ["O", "2i", 0.2799, 0.2351, 0.4659], ["O", "2i", 0.424, 0.7125, 0.869], ["O", "2i", 0.474, 0.1649, 0.7785]], "relaxed_in": "r²SCAN", "starting_structure": "a calculated one from the Materials Project"}, "ground_state": {"method": "r²SCAN", "program": "our DFT code", "energy_above_hull_meV_per_atom": 0, "magnetic_order": "none"}, "notes_on_the_results": {"notes": ["VASP then ran HSE06 on two of the defect's structures and on the perfect cell, with the atoms held. Those are the states that were stable in r²SCAN or might become so, and the hybrid hasn't tested any other charge. The valence-band top is the perfect cell's highest level, moved by r²SCAN's step from its k-point to the true top, and the gap of 5.6 eV is HSE06's by our DFT code.", "As the Fermi level rises through the gap, the defect's charge goes from 0 to −1. (0/−1) lies 0.67 eV above the valence-band top and 4.93 eV below the conduction-band bottom. No positive state was found to be stable in the gap (but no starting structure put a second hole into the first one's distortion).", "Counting from the valence-band top, the study from r²SCAN's energies, in the same gap, has (0/−1) at 1.20 eV. That study's energy at a charge of 0 isn't plain r²SCAN's, whose self-interaction tends to spread a carrier. The trapped hole's energy is taken from its orbital, as calculated in the same structure without that carrier.", "At a charge of −1, one K atom nearby moves 1.5 Å, to lie between two empty sites, and then has 8 O at 2.76 to 3.35 Å and 4 Li at 3.14 Å. At a charge of 0, with one unpaired electron and 86% of the atoms' spin on two O, one K atom nearby moves 1.2 Å, to lie between two empty sites, and then has 6 O at 2.78 to 3.18 Å and 5 Li at 3.13 to 3.39 Å.", "With self-interaction taken out, the study in r²SCAN traps a hole 1.20 eV from the valence-band top, at a charge of 0. Methods can differ by half an eV or more on such a carrier, even on one structure."]}, "run_times": {"this_property": ["Our DFT code, r²SCAN single point (22 atoms, 48 k-points): 10 s on 4 vCPUs (AMD EPYC).", "Our DFT code, HSE06 single point with band energies (22 atoms, 24 k-points, bands at 5 k-points): 2.1 min on 16 vCPUs (AMD EPYC).", "Our DFT code, r²SCAN single point with band energies (22 atoms, 75 k-points, bands at 4 k-points): 7 s on 16 vCPUs (AMD EPYC).", "Our DFT code, r²SCAN DFPT Γ-point phonons, permittivity and Born charges with their ground state (22 atoms, 48 k-points, further k-points of its own for the field's response): 42 s on 16 vCPUs (AMD EPYC).", "pydefect, finite-size charge corrections, 18 runs: 2 to 5 s each on 4 vCPUs, summing to 43 s.", "Its runs, timed or not, include those on the perfect crystal, and the semilocal search for the defect's structures."]}}